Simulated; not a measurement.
{"formula": "KFeIrO6", "space_group": "C2", "property": "electric field gradients and quadrupole couplings", "method": {"name": "r²SCAN+U (U = 2.5 eV on Fe)", "program": "dft", "known_error": "These runs use the DFT code's usual PAW data, as the ground state did."}, "notes": ["The gradients are for atoms at rest. Vzz is the tensor's principal value of largest size. A coupling is the size of eQVzz/h, for the isotope's tabulated quadrupole moment Q (Stone, IAEA, INDC(NDS)-0833, 2021). A site's number counts its element's sites in the structure's order.", "Spin–orbit coupling is left out, which can move the gradients at and beside Ir. In our tests it moved some heavy elements' by next to nothing, and Bi's in Bi₂Se₃ by over half.", "The gradients are those of the magnetic state, whose order, uneven filling of the orbitals or slight distortion can give a site a gradient or an asymmetry that the structure's symmetry forbids. Where it makes a site's atoms differ, the largest is given. An NQR line leaves out the hyperfine field of that order, which would split it.", "The gradient at Ir depends on how its open d shell is filled, which spin–orbit coupling, left out here, can change. In our tests on four salts of Fe with nearly degenerate d orbitals, the splittings were mostly 1.6 to 3 times too large.", "The remaining notes are on the crystal's structure and ground state.", "The magnetic orders were compared without spin–orbit coupling, which is strong on Ir, and can change which is lowest.", "r²SCAN+U can choose the wrong magnetic order, or give one to a crystal that really has none."], "caution": "Some of these results are doubtful; see the notes after them.", "values": {"sites": {"K": {"Vzz_1e21_V_per_m2": -1.36, "asymmetry": 0.35, "isotope": "39K", "quadrupole_coupling_size_MHz": 1.99, "highest_NQR_line_MHz": 1.01}, "Fe": {"Vzz_1e21_V_per_m2": 5.82, "asymmetry": 0.39}, "Ir": {"Vzz_1e21_V_per_m2": -19.2, "asymmetry": 0.95, "Vzz_axis": "at 63° to its shortest bond (to O)", "isotope": "191Ir", "quadrupole_coupling_size_MHz": 379, "highest_NQR_line_MHz": 216}, "O1": {"Vzz_1e21_V_per_m2": -6.14, "asymmetry": 0.72, "isotope": "17O", "quadrupole_coupling_size_MHz": 3.8, "highest_NQR_line_MHz": 1.05}, "O2": {"Vzz_1e21_V_per_m2": 6.68, "asymmetry": 0.53, "isotope": "17O", "quadrupole_coupling_size_MHz": 4.13, "highest_NQR_line_MHz": 1.18}, "O3": {"Vzz_1e21_V_per_m2": 6.78, "asymmetry": 0.57, "isotope": "17O", "quadrupole_coupling_size_MHz": 4.19, "highest_NQR_line_MHz": 1.19}}}, "structure": {"cell": {"a": 5.319, "b": 8.621, "c": 5.859, "beta": 92.79}, "sites": [["K", "2a", 0, 0, 0], ["Fe", "2b", 0, 0.6808, 0.5], ["Ir", "2b", 0, 0.3378, 0.5], ["O", "4c", 0.1061, 0.5177, 0.6805], ["O", "4c", 0.184, 0.2187, 0.6977], ["O", "4c", 0.1958, 0.8222, 0.6684]], "relaxed_in": "r²SCAN+U (U = 2.5 eV on Fe)", "starting_structure": "a calculated one from the Alexandria database"}, "ground_state": {"method": "r²SCAN+U", "program": "dft", "energy_above_hull_meV_per_atom": 107, "magnetic_order": "antiferromagnetic", "kind_of_order_is_decided_in_this_method": false}, "notes_on_the_results": {"notes": ["By Löwdin's projections in the DFT code, Ir's d orbitals hold 6.45 electrons, and dxy + dx²−y² − (dxz + dyz)/2 − dz² is −0.22, with z along the axis of Vzz. These counts move charge from anions to cations, so they compare only between sites with like neighbours, and to about 0.03 electron. A positive imbalance makes Vzz more positive, but uneven p orbitals, which aren't counted, often outweigh it.", "The gradient at Ir is less sure than the known error says.", "Where the asymmetry is near 1, Vzz's sign and axis say little.", "The remaining notes are on the crystal's structure and ground state.", "The crystal's relaxation began in space group P312 with 9 atoms in the primitive cell, and didn't keep that symmetry.", "The magnetic order is undecided, since the lowest states are too close to rank with confidence.", "The electrons with a U may settle in several states, and this is the lowest that a search found in this cell.", "The crystal has moments on Ir, which has no U, and in our tests on such compounds the gap in r²SCAN+U was typically a third of HSE06's.", "We don't give the band gap with spin–orbit coupling, which is in doubt."]}, "run_times": {"this_property": ["r²SCAN+U single point with electric field gradients (18 atoms, 144 k-points, spin-polarised): 6.8 min on 4 vCPUs (Intel Xeon).", "r²SCAN+U single point (18 atoms, 144 k-points, spin-polarised): 72 s on 16 vCPUs (Intel Xeon).", "Together these used 47 vCPU-minutes."]}}